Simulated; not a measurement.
{"formula": "HgCd3Se4", "space_group": "Pmn2_1", "property": "point defect", "of": {"defect": "Cd vacancy", "site": ["Cd", "4b", 0.25, 0.6665, 0.0006]}, "method": {"name": "HSE06 supercell at one k-point, with the atoms held where r²SCAN+rVV10 left them after a search in PBEsol, and corrected for its size", "program": "VASP 6.6.1, with our DFT code for the band gap and the permittivities, and pydefect 0.10.1 for the correction", "known_error": "This sort of defect wasn't checked systematically, but donors' levels deeper than 0.1 eV were 0.3 eV from measured ones on average, and anion vacancies' 0.5 eV; it binds localised holes less deeply than our study in r²SCAN, by up to 2 eV in the widest gaps."}, "notes": ["Charges from +4 to −2 were calculated, in a supercell of 48 atoms whose images lie 10.3 Å apart. There, at one mean-value k-point, away from Γ, VASP relaxed 55 defect structures with PBEsol, and then, with r²SCAN+rVV10, the best at each charge that the defect held. A relaxation stops, often at its first step in the second functional, once it is predicted to gain under 4 meV more in the first or 8 meV in the second, and that gain is counted. One that runs out of steps may have up to 50 meV left. The size correction (after Kumagai and Oba) uses a static permittivity of 11.6 to 12.4 by axis. Of two sites it is on the one that is lowest at a charge of −2, by 0.01 eV in PBEsol. Its other charges were started only there, and on another site its levels may differ.", "At a charge of 0 or above, the vacancy's holes can bond the anions around it in many ways. So further starting structures brought those anions together, or moved one towards the empty site. The most promising new structures, if any, were also relaxed in r²SCAN+rVV10, and count where it finds them clearly lower. A still lower one isn't ruled out.", "The remaining notes are on the crystal's structure and ground state.", "Without spin–orbit coupling, a narrow gap in r²SCAN+rVV10 of a compound of Sb, Te, Hg or Tl can be too wide as well as too narrow.", "With spin–orbit coupling a gap in r²SCAN+rVV10 is usually too narrow, so it needn't be nearer the real one than the gap without."], "caution": "Some of these results are doubtful; see the notes after them.", "structure": {"cell": {"a": 8.643, "b": 7.488, "c": 7.061}, "sites": [["Hg", "2a", 0, 0.1661, 0], ["Cd", "2a", 0, 0.8335, 0.5008], ["Cd", "4b", 0.25, 0.6665, 0.0006], ["Se", "2a", 0, 0.1665, 0.6222], ["Se", "2a", 0, 0.8311, 0.1261], ["Se", "4b", 0.2485, 0.6658, 0.626]], "relaxed_in": "r²SCAN+rVV10", "starting_structure": "a calculated one from the Alexandria database"}, "values": {"host_band_gap_eV": 1.14, "stable_charges": [2, 0, -2], "further_charges_may_be_stable": true, "transition_levels": [{"charges": "+2/0", "above_valence_band_eV": 0.43, "below_conduction_band_eV": 0.71}, {"charges": "0/-2", "above_valence_band_eV": 0.7, "below_conduction_band_eV": 0.44}]}, "ground_state": {"method": "r²SCAN+rVV10", "program": "our DFT code", "energy_above_hull_meV_per_atom": 11, "magnetic_order": "none"}, "notes_on_the_results": {"notes": ["VASP then ran HSE06 on seven of the defect's structures and on the perfect cell, with the atoms held. Those are the states that were stable in r²SCAN or might become so, and the hybrid hasn't tested any other charge. The valence-band top is the perfect cell's highest level, moved by r²SCAN's step from its k-point to the true top, and the gap of 1.1 eV is HSE06's by our DFT code. These values leave out spin–orbit coupling, which narrows the ground state's gap by 0.11 eV.", "As the Fermi level rises through the gap, the defect's charge goes from +2 to 0, then −2. (+2/0) lies 0.43 eV above the valence-band top and 0.71 eV below the conduction-band bottom. It takes more than one electron at once, and there the charge +1 lies at most 0.43 eV higher (which is what a free hole adds to the charge of 0), so the size of any negative U isn't known. (0/−2) lies 0.70 eV above the valence-band top and 0.44 eV below the conduction-band bottom. It takes more than one electron at once (negative U), and there the charge −1 lies 0.21 eV higher.", "Counting from the valence-band top, the study from r²SCAN+rVV10's energies, in the same gap, has (+2/0) at 0.24 eV; (0/−1) unsettled at 0.42 eV; (−1/−2) at 0.64 eV. That study's energy at a charge of −1 isn't plain r²SCAN's, whose self-interaction tends to spread a carrier. The trapped hole's energy is taken from its orbital, as calculated in the same structure without that carrier.", "At a charge of −2, its 4 nearest Se (at first 2.64 Å away) move about 0.3 Å inwards. At a charge of 0, one Se atom nearby moves 1.0 Å towards the site, and then has 1 Se at 2.41 Å, 1 Hg at 2.70 Å and 1 Cd at 2.71 Å, while one other Se atom moves 0.9 Å towards the site. At a charge of +2, one Se atom nearby moves 3.3 Å, into the empty site, and then has 3 Se at 2.51 to 2.60 Å.", "With self-interaction taken out, the study in r²SCAN traps a hole 0.64 eV from the valence-band top, at a charge of −1. Methods can differ by half an eV or more on such a carrier, even on one structure.", "At a charge of +2 it has in effect become Se on Cd's site beside a vacancy of Se. No barrier to that change was calculated, so a plain vacancy may persist, with other levels. Only the nearest neighbours are listed, so longer bonds may be left out.", "Another form of this crystal is 1 meV per atom lower, so this one may be unstable to a distortion that this supercell can't hold.", "The remaining notes are on the crystal's structure and ground state.", "The ground state's band edges weren't searched for again with spin–orbit coupling, so its gap with that may be too wide."]}, "run_times": {"this_property": ["Our DFT code, r²SCAN single point, 2 runs (16 atoms): 14 s (24 k-points) and 29 s (96 k-points) on 4 vCPUs (AMD EPYC).", "Our DFT code, r²SCAN single point with band energies (16 atoms, 54 k-points, bands at 90 k-points): 44 s on 16 vCPUs (AMD EPYC).", "Our DFT code, r²SCAN single point with band energies (16 atoms, 54 k-points, bands at 4 k-points): 20 s on 4 vCPUs (AMD EPYC).", "Our DFT code, HSE06 single point (16 atoms, 36 k-points): 2.6 min on 32 vCPUs (AMD EPYC).", "Our DFT code, r²SCAN single point with band energies (16 atoms, 54 k-points, bands at 4 k-points): 40 s on 4 vCPUs (AMD EPYC).", "Our DFT code, r²SCAN DFPT Γ-point phonons, permittivity and Born charges with their ground state (16 atoms, 96 k-points, further k-points of its own for the field's response): 5.3 min on 16 vCPUs (AMD EPYC).", "pydefect, finite-size charge corrections, 59 runs: 2 to 4 s each on 4 vCPUs, summing to 2.1 min.", "Its runs, timed or not, include those on the perfect crystal, and the semilocal search for the defect's structures."]}}